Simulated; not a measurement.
{"formula": "HfCoPdGa", "space_group": "F-43m", "property": "magnetic ground state among collinear orders", "method": {"name": "r²SCAN", "program": "dft", "known_error": "On metals of V to Ni other than oxides and halides in our tests, it told rightly whether a magnet has a net moment or is an antiferromagnet in 82 of 96, made strong magnets' net moments 14% too large on average, and gave moments to 13 of 22 that have no magnetic order. Its competing phases and elements may have used any of our builds. Put on one zero, their energies agreed within 0.13 meV per atom in nine of ten, but about one magnetic run in fifty ended in another state."}, "notes": ["The moments are spins alone, and a site's is that within a sphere whose radius is about 0.4 of its atom's shortest bond.", "The values with spin–orbit coupling rest on a further run, with no atom moved and the spins started along c. All the others leave it out.", "r²SCAN puts the magnetic metals Cr, Fe and Co too low in energy beside many of their compounds, so one that has been made can seem unstable, most of all where that element is among its competing phases.", "Plain r²SCAN's moments in the antiferromagnetic metals that we tested were about right where the measured ones are large, but 1 to 2 μB too high where those are about 2 μB or less. Plain r²SCAN also gives moments, small or large, to many metals that have no magnetic order."], "caution": "Some of these results are doubtful; see the notes after them.", "structure": {"cell": {"a": 6.237}, "sites": [["Hf", "4a", 0, 0, 0], ["Co", "4c", 0.25, 0.25, 0.25], ["Pd", "4d", 0.75, 0.75, 0.75], ["Ga", "4b", 0.5, 0.5, 0.5]], "relaxed_in": "r²SCAN", "starting_structure": "a calculated one from the Alexandria database"}, "values": {"magnetic_order": "antiferromagnetic", "kind_of_order_is_decided_in_this_method": true, "net_moment_μB_per_formula_unit": 0.0, "site_moments_μB": {"Co": [1.65, -1.65]}, "with_spin_orbit": {"sizes_of_spin_moments_μB": {"Co": 1.64}}, "without_it_on_the_same_k_points": {"sizes_of_spin_moments_μB": {"Co": 1.65}}, "list_of_orders": [{"order": "the ground state's order (spins opposed in 2/3 of the Co–Co pairs at 4.41 Å and none at 6.24 Å)", "energy_meV_per_magnetic_atom": -19.3}, {"order": "spins opposed in 2/3 of the Co–Co pairs at 4.41 Å and 1/3 at 6.24 Å", "energy_meV_per_magnetic_atom": -14.5}, {"order": "parallel spins", "energy_meV_per_magnetic_atom": 0}, {"order": "spins opposed in half of the Co–Co pairs at 4.41 Å and all at 6.24 Å", "energy_meV_per_magnetic_atom": 6.5}]}, "ground_state": {"method": "r²SCAN", "program": "dft", "energy_above_hull_meV_per_atom": 52}, "notes_on_the_results": {"notes": ["By their coarse meshes of k-points, the list's energies can be several meV off.", "The crystal's relaxation moved far from the starting structure.", "The crystal's relaxation began in space group I-4m2 with 4 atoms in the primitive cell, and ended within 0.03 Å of the higher symmetry of space group F-43m.", "Spins are opposed in 2/3 of the Co–Co pairs at 4.41 Å and in none at 6.23 Å. The spins form alternating (100) layers, 3.1 Å apart.", "This is the lowest state found from nine collinear starts. The list's distances and energies, per Co, are from rougher runs with fewer k-points, on the structure relaxed from parallel spins. With the two compared states relaxed and with the full k-points, this state lies 27 meV per Co below parallel spins. The list leaves out the state without moments, which lies at +427.", "In its magnetic order, a distortion strains the crystal by up to 0.3%, which is averaged out in the structure that is given."]}}